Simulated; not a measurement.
{"formula": "Sc2Fe3Ga4", "space_group": "Fmmm", "property": "plasma frequency and Fermi velocity", "method": {"name": "r²SCAN", "program": "The DFT code and BoltzTraP2 26.3.1", "known_error": "In our tests on 28 metals, its plasma frequencies missed the measured ones by 13% in the median and were mostly too high, most of all in the magnets Fe and FeSn, at 1.7 and 2.6 times the measured."}, "notes": ["BoltzTraP2 interpolated the bands from 5207 irreducible k-points. The sums over the Fermi surface are at 300 K, without spin–orbit coupling. The plasma frequency is Drude's, unscreened. All electrons are taken to have one mean free path λ, which isn't calculated. Correlations that make electrons heavier are left out.", "These are the figures of the magnetic order that is given, and can change much with that order.", "The remaining notes are on the crystal's structure and ground state.", "r²SCAN puts the magnetic metals Cr, Fe and Co too low in energy beside many of their compounds, so one that has been made can seem unstable, most of all where that element is among its competing phases.", "r²SCAN can give a metal moments that are too large, or that the real one lacks, and can choose the wrong order."], "values": {"plasma_frequency_eV": 3.9, "rms_fermi_velocity_1e5_m_per_s": 4.12, "resistivity_times_mean_free_path_1e-16_ohm_m2": 15.5, "lowest_plasma_frequency_eV": 3.81, "highest_plasma_frequency_eV": 4.05, "resistivity_times_mean_free_path_along_best_axis_1e-16_ohm_m2": 15.5, "resistivity_times_mean_free_path_along_worst_axis_1e-16_ohm_m2": 15.6, "spin_polarisation_of_current_percent": 50}, "structure": {"cell": {"a": 5.084, "b": 8.693, "c": 12.535}, "sites": [["Sc", "8i", 0, 0, 0.3773], ["Fe", "4a", 0, 0, 0], ["Fe", "8e", 0.25, 0.25, 0], ["Ga", "16m", 0, 0.1684, 0.1657]], "relaxed_in": "r²SCAN", "starting_structure": "a calculated one from the Alexandria database"}, "ground_state": {"method": "r²SCAN", "program": "dft", "energy_above_hull_meV_per_atom": 61, "magnetic_order": "ferromagnetic"}, "notes_on_the_results": {"notes": ["The plasma frequency is 4.05 eV along c, 3.83 along b and 3.81 along a, with a root mean square of 3.90.", "The resistivity times λ is 15.5 × 10⁻¹⁶ Ω m² along b, 15.6 along c and 15.6 along a, with a harmonic mean of 15.5.", "The mean plasma frequency is 3.38 eV for the majority spin and 1.95 eV for the minority spin, which add in squares. In these sums the two spins have 0.18 and 0.35 states per eV and atom, with root-mean-square velocities of 6.07 and 2.55 × 10⁵ m/s. With one relaxation time, the current's spin polarisation is 50%, in favour of the majority spin."]}, "run_times": {"this_property": ["r²SCAN single point with band energies, 17 runs (9 atoms, 672 k-points, spin-polarised): from 16 s (bands at 110 k-points) to 41 s (bands at 588 k-points) on 16 vCPUs, summing to 8.6 min.", "BoltzTraP2, band interpolation and Boltzmann transport, 4 runs (9 atoms): from 10 s (11 bands, 110 irreducible k-points) to 33 s (12 bands, 1,763 irreducible k-points) on 4 vCPUs (AMD EPYC), summing to 71 s.", "BoltzTraP2, band interpolation and Boltzmann transport (9 atoms, 12 bands, 5,207 irreducible k-points): 1.7 min on 32 vCPUs (AMD EPYC).", "Together these used 3.3 vCPU-hours."]}}